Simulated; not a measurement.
{"formula": "VCoNi6", "space_group": "Amm2", "property": "magnetocrystalline anisotropy and orbital moments", "method": {"name": "r²SCAN with spin–orbit coupling, in the projected form, by second variation, summed by tetrahedra", "program": "dft", "known_error": "On 20 ferromagnetic metals in our tests, given their measured structures and orders, it had the measured easy direction for 16 and the anisotropy constant within a factor of two for 10, but another order can reverse its sign. r²SCAN has no unique form for spins that can tilt. On 60 random magnets with small cells, in the DFT code but with smearing, older PAW data and coarser k-meshes, the spin–orbit part in its multicollinear form, which we trust less, differed from the projected form's by a median of 21%, and had the other sign for 6. In the projected form, second variation came within 10% of self-consistent runs for 56 of the 58 of those that had both."}, "notes": ["In the calculated order, spins are opposed in all of the Co–V pairs at 2.46 Å and in none of the Co–Co pairs at 3.46 Å. The real crystal's pattern can be another.", "The anisotropy field is 2K/M, the magnetic hardness is √(K/μ₀M²), and the bound on the energy product is for a coercivity as large as that field.", "The anisotropy is for 0 K, and includes the dipolar energy. We haven't tested the orbital moments against measurements.", "An element's sites are numbered as they come in the structure.", "The remaining notes are on the crystal's structure and ground state.", "r²SCAN puts the magnetic metals Cr, Fe and Co too low in energy beside many of their compounds, so one that has been made can seem unstable, most of all where that element is among its competing phases.", "r²SCAN can give a metal moments that are too large, or that the real one lacks, and can choose the wrong order."], "values": {"anisotropy_constant_MJ_per_m3": 0.38, "anisotropy_energy_meV_per_magnetic_atom": 0.068, "easy_axis": "b", "hard_axis": "a", "direction_is_clear_of_the_k_point_error": true, "anisotropy_field_T": 2.2, "magnetic_hardness_parameter": 1.61, "bound_on_the_energy_product_kJ_per_m3": 37, "spin_magnetisation_T": 0.43, "orbital_moments_μB": {"spins along b": {"V": -0.012, "Co": 0.064, "Ni1": 0.079, "Ni2": 0.014, "Ni3": 0.03, "Ni4": 0.029}, "spins along c": {"V": -0.006, "Co": 0.066, "Ni1": 0.078, "Ni2": 0.019, "Ni3": 0.023, "Ni4": 0.023}}}, "structure": {"cell": {"a": 3.461, "b": 7.111, "c": 6.987}, "sites": [["V", "2a", 0, 0, 0], ["Co", "2b", 0.5, 0, 0.2504], ["Ni", "2a", 0, 0, 0.4982], ["Ni", "2b", 0.5, 0, 0.75], ["Ni", "4d", 0, 0.25, 0.2492], ["Ni", "4e", 0.5, 0.2497, 0.4994]], "relaxed_in": "r²SCAN", "starting_structure": "a calculated one from the Alexandria database"}, "ground_state": {"method": "r²SCAN", "program": "dft", "energy_above_hull_meV_per_atom": 52, "magnetic_order": "ferrimagnetic"}, "notes_on_the_results": {"notes": ["Spin–orbit coupling is added to the collinear state by second variation. In r²SCAN the spin moments within atomic spheres are V −0.89, Co 1.71, Ni1 0.84, Ni2 0.27, Ni3 0.45, Ni4 0.43 μB. The magnetic atoms are taken to be those of V, Co and Ni1.", "The easiest direction is b. Spins along c cost 0.068 meV per magnetic atom more, and along a, the hardest, 0.161. The barrier between the first two is K = 0.381 MJ/m³, to within about 0.042 from the k-points and how they are summed.", "In meV per magnetic atom, the energy along c less that along b is made of +0.057 from spin–orbit coupling in second variation with smearing, +0.007 from removing the smearing and +0.004 from the dipolar fields between the atoms (without a sample's shape). Half the change in each element's spin–orbit energy is V +0.007, Co −0.010, Ni +0.058. That splits what two elements cause together equally between them, and would add up to the first part if second order were exact.", "Orbital moments are means over a site's atoms, projected on orthogonalised (Löwdin) atomic orbitals, in second variation, and positive where parallel to the atom's spin.", "The dipolar part is summed over the spin density of the run without spin–orbit coupling. It leaves out each atom's field on itself, taking an atom to be all the points that lie nearest to it.", "In its projected form, r²SCAN sees the spin density only along the direction that is being tested, so a tilt of the spins away from that direction has no exchange field.", "The finest k-mesh has 11,664 points. The directions' energies are summed on it by tetrahedra, which have no smearing but converge more slowly with the k-mesh. The density, the spin and orbital moments and the elements' shares have a Gaussian smearing of 0.1 eV. The PAW data and the cutoff, of 561 eV, are the defaults of the DFT code."]}, "run_times": {"this_property": ["r²SCAN single point (8 atoms, 432 k-points, spin-polarised): 43 s on 4 vCPUs (Intel Xeon).", "NumPy and SciPy, dipolar sum over the spin density: 4 s on 4 vCPUs (Intel Xeon).", "r²SCAN single point with force-theorem magnetic anisotropy, continued from the converged state, 2 runs (8 atoms, 432 k-points, spin-polarised): 5.4 min (3,456-point k-mesh for the non-self-consistent bands) and 12 min (11,664-point k-mesh for the non-self-consistent bands) on 4 vCPUs (Intel Xeon).", "Together these used 74 vCPU-minutes."]}}